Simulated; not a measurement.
{"material": "amorphous Al₀.₅Ca₀.₅O₀.₉₁N₀.₂₃ on Si₃Ge", "family": "amorphous insulators on silicon, germanium and other cubic channels", "design": {"channel": "Si3Ge", "host": "Ca", "guest": "Al", "share": 0.5, "nitrogen": 0.2}, "what": "one periodic stack of amorphous Al₀.₅Ca₀.₅O₀.₉₁N₀.₂₃ and Si₃Ge(001), with two interfaces", "formula": "Al32Ca32Ge24N18O69Si64", "method": "A stack is periodic, with two abrupt interfaces on Si₃Ge(001), and has no native oxide, interlayer, hydrogen or fixed charge. The insulator has just enough extra anions to take the electrons of the faces' cut bonds. The channel is an unstrained, ordered cell of eight atoms, and not a random alloy. The insulator was melted and quenched between the faces by the learned potential PET-MAD, with every mass set to 25 u, under restraints that keep the channel whole, its back bonds free of anions, the anions apart and the film unpolarised. Then r²SCAN relaxed it for up to about eight steps at one k-point, with the channel's inner planes held, and lined up the two sides by the potentials at their atoms. The insulator's edges are medians over 6 cells of the glass alone, which PET-MAD quenched and r²SCAN relaxed. They are from PBE0 with 1/ε∞ of exact exchange, in one snapshot of PET-MAD's zero-point and 300 K vibrations. The channel's edges are HSE06's at r²SCAN's lattice, with the valence edge raised as spin–orbit coupling raises r²SCAN's. The code is our DFT code, but for the channel's lattice and spin–orbit shift and the glass's ε∞, which are VASP's.", "check_against_measurements": {"summary": "This method failed its check, against internal photoemission from one group on 12 channels and photoemission from seven groups on silicon. Between channels, a change in the insulator's conduction edge over the channel's valence edge was 0.68 eV off (root mean square), where 0.5 was allowed and predicting no change gives 0.70. A change of insulator was 0.69 eV off for electrons, against 0.64, and 0.87 for holes, against 0.92. Without silica, both were about twice as far off as predicting no change. Against internal photoemission, the conduction edges of insulators other than silica lay 0.5 eV too low on silicon, on average, and 0.5 eV too high on germanium. Barriers for holes were 0.7 eV too high on average, and Al₂O₃'s and HfO₂'s on silicon 0.9 to 2.3 eV too high. Nine of the alloy channels weren't compared, SiGe among them. The channel's gap, which the barrier for electrons subtracts, is unchecked, as are the density, the permittivity and the bonds.", "properties": {}}, "caveats": ["The potential feels no long-range field, and it sets where the ions near the interface end up, and so the interface's dipole. Melting eight pairs again in r²SCAN moved their mean barriers by up to 0.7 eV, and the standard errors leave that out.", "A stack has a gap if r²SCAN gives it over 0.3 eV at its one k-point. The others are averaged in, and the mean is unsound if they are the majority.", "By our own rule, a cell is partly crystallised if its cations' strongest Bragg peak is over half a perfect crystal's. Glassy ones have 0.15 to 0.4 of it, and some lie between.", "The hybrid's gaps of these glasses can miss those of real films by about 2 eV either way. Silica's is 9.9 eV against a measured 8.9 (Afanas'ev and Stesmans, 2000)."], "against_photoemission": "This very pair wasn't compared. In the check's Al₂O₃ on Si, the insulator's conduction edge over the channel's valence edge is 1.37 eV below the median of 4 series of measurements (whose values span 0.6 eV), and the barrier for holes is 1.87 eV above the median of 6 series of measurements (whose values span 1.0 eV). In the check's Al₂Hf₂O₇ on Si, the insulator's conduction edge over the channel's valence edge is 0.76 eV below one group's measured value, and the barrier for holes is 1.77 eV above one group's measured value. In the check's AlLaO₃ on Si, the insulator's conduction edge over the channel's valence edge is within 0.1 eV of one group's measured value, and the barrier for holes is 0.36 eV above what follows from that group's gap of the insulator. Nitrogen moves the valence edge, and this design may miss by another amount.", "this_stack": {"electron_barrier_ev": 1.761, "hole_barrier_ev": 1.641, "r2scan_gap_at_one_k_point_ev": 0.389}, "mean_of_all_stacks": {"electron_barrier_ev": 1.455, "hole_barrier_ev": 1.947, "percent_with_a_gap": 70.0}, "partly_crystallised": false, "strongest_bragg_peak_of_the_cations": 0.184, "mean_atom_of_the_channel_faces": {"bonds_to_insulator_anions": 1.875, "bonds_to_insulator_cations": 0.062, "bonds_along_the_face": 0.0, "share_with_under_four_bonds": 0.125}, "largest_force_left_ev_angstrom": 0.183, "quench_ps": 13.8, "structure_from_learned_potential": {"lattice_angstrom": [[10.99, 0.0, 0.0], [0.0, 10.99, 0.0], [0.0, 0.0, 34.101]], "sites_fractional": [["Si", 0.9996, 0.9707, 0.4021], ["Si", 0.2845, 0.2757, 0.4069], ["Si", 0.04, 0.5096, 0.4009], ["Si", 0.2299, 0.7257, 0.3979], ["Si", 0.5407, 0.0511, 0.4092], ["Si", 0.7448, 0.2331, 0.3964], ["Si", 0.5081, 0.4786, 0.4053], ["Si", 0.7875, 0.7696, 0.4089], ["Ge", 0.1407, 0.3677, 0.3616], ["Si", 0.3892, 0.1334, 0.3655], ["Ge", 0.1269, 0.8662, 0.3578], ["Si", 0.3927, 0.6244, 0.3658], ["Ge", 0.6331, 0.3747, 0.36], ["Si", 0.8917, 0.1209, 0.3637], ["Ge", 0.6313, 0.8796, 0.3712], ["Si", 0.8846, 0.6239, 0.3665], ["Si", 0.004, 0.2515, 0.3225], ["Ge", 0.2588, 0.006, 0.3236], ["Si", 0.9951, 0.7451, 0.3208], ["Ge", 0.2617, 0.5057, 0.3225], ["Si", 0.5009, 0.251, 0.3211], ["Ge", 0.7514, 0.0002, 0.3241], ["Si", 0.5054, 0.7572, 0.3254], ["Ge", 0.7588, 0.5075, 0.3226], ["Si", 0.1236, 0.1264, 0.282], ["Si", 0.3764, 0.3736, 0.282], ["Si", 0.1236, 0.6264, 0.282], ["Si", 0.3764, 0.8736, 0.282], ["Si", 0.6236, 0.1264, 0.282], ["Si", 0.8764, 0.3736, 0.282], ["Si", 0.6236, 0.6264, 0.282], ["Si", 0.8764, 0.8736, 0.282], ["Si", 0.9986, 0.0014, 0.2426], ["Si", 0.2514, 0.2486, 0.2426], ["Si", 0.9986, 0.5014, 0.2426], ["Si", 0.2514, 0.7486, 0.2426], ["Si", 0.4986, 0.0014, 0.2426], ["Si", 0.7514, 0.2486, 0.2426], ["Si", 0.4986, 0.5014, 0.2426], ["Si", 0.7514, 0.7486, 0.2426], ["Ge", 0.1236, 0.3736, 0.2023], ["Si", 0.3764, 0.1264, 0.2023], ["Ge", 0.1236, 0.8736, 0.2023], ["Si", 0.3764, 0.6264, 0.2023], ["Ge", 0.6236, 0.3736, 0.2023], ["Si", 0.8764, 0.1264, 0.2023], ["Ge", 0.6236, 0.8736, 0.2023], ["Si", 0.8764, 0.6264, 0.2023], ["Si", 0.9986, 0.2486, 0.1611], ["Ge", 0.2514, 0.0014, 0.1611], ["Si", 0.9986, 0.7486, 0.1611], ["Ge", 0.2514, 0.5014, 0.1611], ["Si", 0.4986, 0.2486, 0.1611], ["Ge", 0.7514, 0.0014, 0.1611], ["Si", 0.4986, 0.7486, 0.1611], ["Ge", 0.7514, 0.5014, 0.1611], ["Si", 0.1236, 0.1264, 0.1209], ["Si", 0.3764, 0.3736, 0.1209], ["Si", 0.1236, 0.6264, 0.1209], ["Si", 0.3764, 0.8736, 0.1209], ["Si", 0.6236, 0.1264, 0.1209], ["Si", 0.8764, 0.3736, 0.1209], ["Si", 0.6236, 0.6264, 0.1209], ["Si", 0.8764, 0.8736, 0.1209], ["Si", 0.0003, 0.0003, 0.0813], ["Si", 0.2509, 0.2489, 0.0825], ["Si", 0.9981, 0.5033, 0.0797], ["Si", 0.2482, 0.7513, 0.0799], ["Si", 0.4976, 0.0016, 0.0807], ["Si", 0.7525, 0.2485, 0.0792], ["Si", 0.5024, 0.4974, 0.0805], ["Si", 0.7519, 0.7488, 0.0814], ["Ge", 0.1226, 0.3677, 0.0415], ["Si", 0.3647, 0.1213, 0.0417], ["Ge", 0.1258, 0.8821, 0.0389], ["Si", 0.3794, 0.627, 0.0418], ["Ge", 0.6231, 0.3687, 0.037], ["Si", 0.8839, 0.1256, 0.0399], ["Ge", 0.6212, 0.87, 0.0416], ["Si", 0.8797, 0.6346, 0.0389], ["Si", 0.0254, 0.2284, 0.9979], ["Ge", 0.2334, 0.0229, 0.99], ["Si", 0.9821, 0.7813, 0.9972], ["Ge", 0.2697, 0.4817, 0.0009], ["Si", 0.4677, 0.2573, 0.0006], ["Ge", 0.7634, 0.9835, 0.0006], ["Si", 0.5143, 0.7315, 0.9995], ["Ge", 0.733, 0.5278, 0.9972], ["Ca", 0.9012, 0.6599, 0.7832], ["Al", 0.4903, 0.0056, 0.7719], ["O", 0.142, 0.9715, 0.5708], ["O", 0.4417, 0.593, 0.7385], ["O", 0.1869, 0.417, 0.6145], ["O", 0.8675, 0.5164, 0.4982], ["N", 0.5582, 0.4072, 0.797], ["Ca", 0.4435, 0.043, 0.6193], ["O", 0.9597, 0.3577, 0.6978], ["N", 0.5504, 0.2192, 0.8761], ["Ca", 0.1864, 0.3004, 0.5597], ["Al", 0.4326, 0.4437, 0.7599], ["Ca", 0.7822, 0.0038, 0.8041], ["Ca", 0.5223, 0.9332, 0.5245], ["Ca", 0.2781, 0.0704, 0.84], ["O", 0.2488, 0.403, 0.8791], ["Al", 0.8924, 0.9486, 0.6446], ["Ca", 0.4351, 0.7396, 0.6722], ["Al", 0.0066, 0.0568, 0.5721], ["O", 0.6476, 0.698, 0.6983], ["O", 0.0145, 0.4272, 0.4401], ["O", 0.7897, 0.5076, 0.9499], ["O", 0.3827, 0.5697, 0.6416], ["Ca", 0.0758, 0.405, 0.7558], ["Al", 0.7582, 0.7379, 0.5043], ["Ca", 0.6703, 0.2472, 0.7573], ["O", 0.4709, 0.7705, 0.4823], ["Ca", 0.1633, 0.8778, 0.7809], ["O", 0.695, 0.0267, 0.9573], ["O", 0.3563, 0.213, 0.5879], ["O", 0.5495, 0.0771, 0.7231], ["Ca", 0.4634, 0.7844, 0.8376], ["O", 0.0113, 0.5017, 0.9072], ["Al", 0.7001, 0.1531, 0.6301], ["O", 0.7611, 0.7265, 0.4528], ["Ca", 0.3551, 0.9582, 0.7056], ["Al", 0.164, 0.6607, 0.8331], ["O", 0.1192, 0.5111, 0.8212], ["Ca", 0.9415, 0.6776, 0.5876], ["O", 0.9072, 0.7756, 0.527], ["Ca", 0.0957, 0.9084, 0.5016], ["Ca", 0.546, 0.2644, 0.561], ["O", 0.7134, 0.0048, 0.8638], ["Ca", 0.1214, 0.7908, 0.6717], ["O", 0.3826, 0.3721, 0.984], ["N", 0.2464, 0.2355, 0.4555], ["Ca", 0.3796, 0.3468, 0.6367], ["O", 0.8895, 0.8774, 0.4132], ["O", 0.5486, 0.9135, 0.6655], ["O", 0.2353, 0.7529, 0.5099], ["Al", 0.5633, 0.0603, 0.8553], ["O", 0.3087, 0.9825, 0.4998], ["Ca", 0.2968, 0.219, 0.7528], ["Ca", 0.1829, 0.0731, 0.6337], ["Ca", 0.9538, 0.3945, 0.8473], ["N", 0.712, 0.3313, 0.5071], ["Al", 0.3579, 0.116, 0.4743], ["Ca", 0.6682, 0.8901, 0.6081], ["O", 0.8595, 0.4639, 0.5775], ["Al", 0.6939, 0.4984, 0.7833], ["O", 0.6926, 0.6633, 0.7821], ["N", 0.4638, 0.2349, 0.4952], ["N", 0.647, 0.1591, 0.4281], ["O", 0.5848, 0.4346, 0.5994], ["Al", 0.6165, 0.2454, 0.4744], ["Al", 0.3643, 0.7213, 0.7592], ["O", 0.1847, 0.6643, 0.8863], ["O", 0.9045, 0.6199, 0.7158], ["O", 0.0798, 0.0266, 0.8126], ["O", 0.2589, 0.7805, 0.7222], ["O", 0.9909, 0.3219, 0.5164], ["O", 0.8444, 0.4781, 0.8008], ["O", 0.0938, 0.2822, 0.8147], ["N", 0.13, 0.1423, 0.9773], ["O", 0.1342, 0.6199, 0.4141], ["Al", 0.0158, 0.4631, 0.4898], ["O", 0.0238, 0.7449, 0.8277], ["Al", 0.7072, 0.4931, 0.4865], ["O", 0.1025, 0.1918, 0.7427], ["O", 0.7301, 0.8982, 0.7394], ["O", 0.7232, 0.4382, 0.7333], ["O", 0.7888, 0.2782, 0.6186], ["O", 0.4871, 0.8335, 0.581], ["Al", 0.3758, 0.3632, 0.4718], ["O", 0.3396, 0.1423, 0.6768], ["O", 0.2411, 0.542, 0.9528], ["O", 0.4603, 0.0171, 0.4476], ["Al", 0.3308, 0.8365, 0.4767], ["N", 0.5726, 0.113, 0.8021], ["O", 0.1286, 0.6761, 0.6168], ["O", 0.3282, 0.0256, 0.7707], ["N", 0.8813, 0.9581, 0.5912], ["O", 0.2886, 0.8923, 0.6449], ["O", 0.0508, 0.1906, 0.5964], ["Ca", 0.252, 0.7568, 0.9448], ["O", 0.8713, 0.8692, 0.9832], ["Al", 0.6594, 0.975, 0.6983], ["O", 0.6234, 0.0817, 0.5883], ["N", 0.7823, 0.5232, 0.6548], ["Ca", 0.5176, 0.6155, 0.5764], ["Al", 0.739, 0.4303, 0.6127], ["Ca", 0.9405, 0.1451, 0.7071], ["Al", 0.8526, 0.9279, 0.5398], ["Al", 0.0333, 0.1565, 0.7887], ["O", 0.4457, 0.7973, 0.9637], ["Ca", 0.4152, 0.3169, 0.9139], ["Al", 0.7965, 0.6745, 0.6787], ["N", 0.2885, 0.7274, 0.8064], ["Ca", 0.5733, 0.4963, 0.689], ["N", 0.4355, 0.9595, 0.8704], ["N", 0.4926, 0.8384, 0.7614], ["O", 0.1407, 0.5054, 0.5156], ["Ca", 0.0205, 0.1983, 0.4642], ["O", 0.8569, 0.7868, 0.6481], ["Al", 0.6348, 0.7654, 0.7467], ["O", 0.3832, 0.519, 0.4939], ["N", 0.4623, 0.336, 0.7189], ["N", 0.391, 0.3849, 0.4185], ["Ca", 0.4956, 0.9891, 0.9384], ["Al", 0.8479, 0.468, 0.702], ["Ca", 0.7324, 0.1641, 0.9084], ["Al", 0.5106, 0.2698, 0.8266], ["N", 0.5891, 0.5116, 0.4465], ["Ca", 0.2694, 0.819, 0.581], ["O", 0.0615, 0.015, 0.442], ["O", 0.0305, 0.9808, 0.6692], ["O", 0.4989, 0.1895, 0.9605], ["O", 0.2775, 0.4175, 0.774], ["O", 0.9519, 0.0444, 0.5214], ["Al", 0.901, 0.4076, 0.9323], ["O", 0.3455, 0.2578, 0.8235], ["O", 0.262, 0.8178, 0.4326], ["Al", 0.1719, 0.5133, 0.9063], ["O", 0.6104, 0.6302, 0.9843], ["Al", 0.2448, 0.565, 0.6132], ["O", 0.5622, 0.2122, 0.6502], ["Al", 0.228, 0.3783, 0.8258], ["Al", 0.5182, 0.6195, 0.4827], ["Ca", 0.9856, 0.3575, 0.6289], ["O", 0.3147, 0.6017, 0.5676], ["Al", 0.4836, 0.1973, 0.6938], ["O", 0.8757, 0.1579, 0.7732], ["Al", 0.2632, 0.599, 0.5193], ["Ca", 0.9751, 0.7072, 0.8968], ["N", 0.7719, 0.0477, 0.6662], ["O", 0.7112, 0.8887, 0.521], ["Al", 0.85, 0.3821, 0.5329], ["N", 0.6456, 0.6184, 0.5186], ["O", 0.0496, 0.7402, 0.9573], ["O", 0.9499, 0.3237, 0.9721], ["O", 0.8564, 0.3111, 0.8955]]}, "structure_after_r2scan": {"lattice_angstrom": [[10.99, 0.0, 0.0], [0.0, 10.99, 0.0], [0.0, 0.0, 34.101]], "sites_fractional": [["Si", 0.9909, 0.9635, 0.4036], ["Si", 0.2737, 0.2705, 0.4045], ["Si", 0.0298, 0.5092, 0.4003], ["Si", 0.2239, 0.7193, 0.3969], ["Si", 0.5228, 0.0407, 0.4082], ["Si", 0.7246, 0.216, 0.3929], ["Si", 0.4934, 0.473, 0.406], ["Si", 0.776, 0.766, 0.4105], ["Ge", 0.1309, 0.3668, 0.3611], ["Si", 0.3809, 0.1291, 0.3642], ["Ge", 0.1207, 0.8636, 0.3584], ["Si", 0.3878, 0.62, 0.3656], ["Ge", 0.6249, 0.3728, 0.3603], ["Si", 0.8911, 0.1196, 0.3652], ["Ge", 0.6218, 0.8733, 0.3723], ["Si", 0.8755, 0.6233, 0.3674], ["Si", 0.9994, 0.2485, 0.3218], ["Ge", 0.2533, 0.002, 0.3229], ["Si", 0.9903, 0.7421, 0.321], ["Ge", 0.2575, 0.5028, 0.3222], ["Si", 0.4963, 0.247, 0.3207], ["Ge", 0.7448, 0.9976, 0.3255], ["Si", 0.5013, 0.7526, 0.3249], ["Ge", 0.7552, 0.504, 0.3225], ["Si", 0.1236, 0.1264, 0.282], ["Si", 0.3764, 0.3736, 0.282], ["Si", 0.1236, 0.6264, 0.282], ["Si", 0.3764, 0.8736, 0.282], ["Si", 0.6236, 0.1264, 0.282], ["Si", 0.8764, 0.3736, 0.282], ["Si", 0.6236, 0.6264, 0.282], ["Si", 0.8764, 0.8736, 0.282], ["Si", 0.9986, 0.0014, 0.2426], ["Si", 0.2514, 0.2486, 0.2426], ["Si", 0.9986, 0.5014, 0.2426], ["Si", 0.2514, 0.7486, 0.2426], ["Si", 0.4986, 0.0014, 0.2426], ["Si", 0.7514, 0.2486, 0.2426], ["Si", 0.4986, 0.5014, 0.2426], ["Si", 0.7514, 0.7486, 0.2426], ["Ge", 0.1236, 0.3736, 0.2023], ["Si", 0.3764, 0.1264, 0.2023], ["Ge", 0.1236, 0.8736, 0.2023], ["Si", 0.3764, 0.6264, 0.2023], ["Ge", 0.6236, 0.3736, 0.2023], ["Si", 0.8764, 0.1264, 0.2023], ["Ge", 0.6236, 0.8736, 0.2023], ["Si", 0.8764, 0.6264, 0.2023], ["Si", 0.9986, 0.2486, 0.1611], ["Ge", 0.2514, 0.0014, 0.1611], ["Si", 0.9986, 0.7486, 0.1611], ["Ge", 0.2514, 0.5014, 0.1611], ["Si", 0.4986, 0.2486, 0.1611], ["Ge", 0.7514, 0.0014, 0.1611], ["Si", 0.4986, 0.7486, 0.1611], ["Ge", 0.7514, 0.5014, 0.1611], ["Si", 0.1236, 0.1264, 0.1209], ["Si", 0.3764, 0.3736, 0.1209], ["Si", 0.1236, 0.6264, 0.1209], ["Si", 0.3764, 0.8736, 0.1209], ["Si", 0.6236, 0.1264, 0.1209], ["Si", 0.8764, 0.3736, 0.1209], ["Si", 0.6236, 0.6264, 0.1209], ["Si", 0.8764, 0.8736, 0.1209], ["Si", 0.9984, 0.0018, 0.0822], ["Si", 0.2459, 0.2546, 0.0824], ["Si", 0.9979, 0.5036, 0.0804], ["Si", 0.2513, 0.7478, 0.0807], ["Si", 0.5012, 0.9991, 0.0821], ["Si", 0.7526, 0.2492, 0.0786], ["Si", 0.5028, 0.4958, 0.0801], ["Si", 0.7494, 0.7524, 0.0818], ["Ge", 0.1186, 0.3728, 0.0397], ["Si", 0.3821, 0.1341, 0.0456], ["Ge", 0.1222, 0.8738, 0.041], ["Si", 0.3767, 0.6219, 0.0412], ["Ge", 0.6267, 0.3728, 0.0349], ["Si", 0.8837, 0.1244, 0.0397], ["Ge", 0.6195, 0.8724, 0.0404], ["Si", 0.8801, 0.6381, 0.0412], ["Si", 0.0236, 0.227, 0.9981], ["Ge", 0.2204, 0.0468, 0.0104], ["Si", 0.9813, 0.7775, 0.9982], ["Ge", 0.2682, 0.4801, 0.9987], ["Si", 0.4736, 0.2593, 0.9988], ["Ge", 0.7668, 0.9836, 0.0002], ["Si", 0.5065, 0.7323, 0.0007], ["Ge", 0.7328, 0.5424, 0.9992], ["Ca", 0.8372, 0.6495, 0.7882], ["Al", 0.4313, 0.9877, 0.773], ["O", 0.101, 0.9632, 0.5712], ["O", 0.3816, 0.5771, 0.7391], ["O", 0.1419, 0.4022, 0.614], ["O", 0.8373, 0.5004, 0.4996], ["N", 0.501, 0.3857, 0.7959], ["Ca", 0.3943, 0.0296, 0.6193], ["O", 0.9098, 0.345, 0.6997], ["N", 0.4807, 0.2102, 0.877], ["Ca", 0.1428, 0.2847, 0.5596], ["Al", 0.3741, 0.4262, 0.7592], ["Ca", 0.711, 0.9926, 0.8123], ["Ca", 0.4866, 0.925, 0.5295], ["Ca", 0.2068, 0.0505, 0.8395], ["O", 0.2157, 0.3806, 0.8782], ["Al", 0.8439, 0.9361, 0.6482], ["Ca", 0.3821, 0.7237, 0.6704], ["Al", 0.9616, 0.0444, 0.5736], ["O", 0.5923, 0.6824, 0.699], ["O", 0.9949, 0.4273, 0.4391], ["O", 0.8062, 0.5303, 0.9533], ["O", 0.3368, 0.551, 0.641], ["Ca", 0.0113, 0.3915, 0.7599], ["Al", 0.7235, 0.7263, 0.506], ["Ca", 0.6101, 0.2262, 0.7596], ["O", 0.4378, 0.7582, 0.4881], ["Ca", 0.1044, 0.8807, 0.7714], ["O", 0.7044, 0.028, 0.9562], ["O", 0.3154, 0.2022, 0.5864], ["O", 0.4929, 0.0626, 0.7249], ["Ca", 0.3751, 0.7695, 0.8375], ["O", 0.9958, 0.4852, 0.9082], ["Al", 0.6513, 0.1366, 0.6324], ["O", 0.7418, 0.7253, 0.4542], ["Ca", 0.308, 0.9432, 0.7039], ["Al", 0.1005, 0.646, 0.8342], ["O", 0.0707, 0.4917, 0.8227], ["Ca", 0.8925, 0.6498, 0.5899], ["O", 0.8655, 0.7573, 0.5323], ["Ca", 0.0611, 0.9071, 0.5039], ["Ca", 0.5069, 0.2503, 0.5615], ["O", 0.6316, 0.993, 0.8742], ["Ca", 0.0702, 0.7773, 0.6695], ["O", 0.3763, 0.3635, 0.9827], ["N", 0.23, 0.2274, 0.4522], ["Ca", 0.3298, 0.3307, 0.637], ["O", 0.8805, 0.8716, 0.4152], ["O", 0.4945, 0.9003, 0.6678], ["O", 0.196, 0.7424, 0.5086], ["Al", 0.4869, 0.0498, 0.8588], ["O", 0.283, 0.9742, 0.4996], ["Ca", 0.2351, 0.2033, 0.7507], ["Ca", 0.1307, 0.0579, 0.6355], ["Ca", 0.9007, 0.3958, 0.8492], ["N", 0.6828, 0.3164, 0.5074], ["Al", 0.3345, 0.1043, 0.4725], ["Ca", 0.6231, 0.874, 0.6124], ["O", 0.8244, 0.4364, 0.5785], ["Al", 0.6386, 0.4768, 0.7823], ["O", 0.6324, 0.6402, 0.7823], ["N", 0.4391, 0.2225, 0.4941], ["N", 0.6309, 0.1491, 0.4267], ["O", 0.5451, 0.4199, 0.5992], ["Al", 0.592, 0.23, 0.4741], ["Al", 0.3, 0.706, 0.7576], ["O", 0.1738, 0.6481, 0.8827], ["O", 0.8454, 0.6046, 0.7196], ["O", 0.0154, 0.0031, 0.8129], ["O", 0.2097, 0.7665, 0.7177], ["O", 0.9627, 0.3048, 0.5127], ["O", 0.7914, 0.4581, 0.7988], ["O", 0.0318, 0.2629, 0.8193], ["N", 0.1434, 0.1486, 0.9792], ["O", 0.1288, 0.6141, 0.4141], ["Al", 0.9849, 0.4527, 0.4895], ["O", 0.9479, 0.6997, 0.842], ["Al", 0.6772, 0.4798, 0.4891], ["O", 0.0385, 0.1731, 0.7468], ["O", 0.669, 0.8806, 0.7429], ["O", 0.6675, 0.4155, 0.7322], ["O", 0.7426, 0.2621, 0.6238], ["O", 0.4429, 0.8181, 0.5845], ["Al", 0.3534, 0.3532, 0.471], ["O", 0.2865, 0.1276, 0.6764], ["O", 0.2328, 0.5327, 0.9502], ["O", 0.4401, 0.0093, 0.4461], ["Al", 0.3001, 0.8256, 0.4787], ["N", 0.5122, 0.0903, 0.8054], ["O", 0.0841, 0.6595, 0.6159], ["O", 0.2696, 0.01, 0.7691], ["N", 0.8373, 0.9489, 0.595], ["O", 0.2378, 0.8802, 0.6437], ["O", 0.0061, 0.1791, 0.5971], ["Ca", 0.2466, 0.7523, 0.9353], ["O", 0.8716, 0.8652, 0.9835], ["Al", 0.6052, 0.9587, 0.7012], ["O", 0.5774, 0.0652, 0.5897], ["N", 0.7379, 0.5131, 0.6546], ["Ca", 0.4768, 0.6007, 0.5766], ["Al", 0.6981, 0.4131, 0.6135], ["Ca", 0.8796, 0.1354, 0.71], ["Al", 0.8119, 0.9099, 0.5439], ["Al", 0.9679, 0.1395, 0.7924], ["O", 0.4308, 0.7963, 0.9654], ["Ca", 0.3373, 0.2596, 0.9192], ["Al", 0.7448, 0.6615, 0.6811], ["N", 0.2042, 0.7231, 0.8011], ["Ca", 0.5204, 0.4795, 0.6885], ["N", 0.3635, 0.9401, 0.8754], ["N", 0.4312, 0.8197, 0.764], ["O", 0.1091, 0.4909, 0.516], ["Ca", 0.0133, 0.2045, 0.4558], ["O", 0.8097, 0.7743, 0.6516], ["Al", 0.5742, 0.7464, 0.7485], ["O", 0.3529, 0.5077, 0.4943], ["N", 0.4042, 0.3225, 0.7175], ["N", 0.3753, 0.3806, 0.4179], ["Ca", 0.5242, 0.9534, 0.9333], ["Al", 0.7956, 0.4536, 0.703], ["Ca", 0.6634, 0.186, 0.9118], ["Al", 0.445, 0.2566, 0.8275], ["N", 0.5667, 0.5066, 0.4482], ["Ca", 0.224, 0.8049, 0.5813], ["O", 0.0475, 0.0111, 0.4441], ["O", 0.9811, 0.9694, 0.6732], ["O", 0.4986, 0.1769, 0.961], ["O", 0.2191, 0.3979, 0.7737], ["O", 0.9076, 0.0248, 0.5241], ["Al", 0.8831, 0.4021, 0.9343], ["O", 0.2834, 0.2316, 0.8202], ["O", 0.2561, 0.8111, 0.4315], ["Al", 0.1547, 0.5016, 0.9046], ["O", 0.6117, 0.6423, 0.9833], ["Al", 0.2006, 0.5494, 0.6118], ["O", 0.511, 0.1942, 0.6511], ["Al", 0.1739, 0.3573, 0.8262], ["Al", 0.4887, 0.6089, 0.4843], ["Ca", 0.9432, 0.342, 0.6312], ["O", 0.2742, 0.5922, 0.5673], ["Al", 0.4301, 0.1821, 0.6942], ["O", 0.8101, 0.1397, 0.7779], ["Al", 0.2289, 0.5882, 0.5184], ["Ca", 0.9273, 0.6805, 0.9082], ["N", 0.7187, 0.0303, 0.6692], ["O", 0.6719, 0.8737, 0.5234], ["Al", 0.8225, 0.3602, 0.5324], ["N", 0.6148, 0.6045, 0.5204], ["O", 0.053, 0.7369, 0.959], ["O", 0.9437, 0.3053, 0.9686], ["O", 0.7998, 0.3251, 0.8999]]}, "definitions": "The barrier for holes is the channel's valence edge less the insulator's, and that for electrons is the insulator's conduction edge less the channel's. By our own rule, the glass's valence edge passes over one filled level for every 20 anions, which in oxides usually puts it 0.2 to 0.7 eV under the highest, and with nitrogen can put it further. Its conduction edge passes over up to as many empty levels that are spread over fewer than ten atoms.", "run_times": ["r²SCAN and HSE06 on the channel's crystal in our DFT code (8 atoms): 120 s on 16 vCPUs (Intel Xeon).", "melt, quench and vibrations of the glass with PET-MAD, 6 runs (124 atoms): 1,852 to 2,808 s each on 4 vCPUs (AMD EPYC).", "r²SCAN relaxation of the glass in our DFT code, 6 runs (124 atoms): 106 to 461 s each on 16 vCPUs (AMD EPYC, Intel Xeon).", "levels of the glass in our DFT code, once with HSE06 and twice with dielectric-dependent PBE0, 6 runs (124 atoms): 264 to 520 s each on 16 vCPUs (AMD EPYC).", "melt and quench of the insulator on the channel with PET-MAD, 10 runs (239 atoms): 692 to 1,251 s each on 16 vCPUs (AMD EPYC, Intel Xeon).", "r²SCAN relaxation of the stack in our DFT code, 10 runs (239 atoms): 143 to 732 s each on 16 vCPUs (AMD EPYC, Intel Xeon)."]}